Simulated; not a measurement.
{"formula": "NaLiZn2H6", "space_group": "C2/c", "property": "refractive index and optical absorption", "method": {"name": "r²SCAN by independent particles, moved to HSE06's gap, without excitons, local fields, phonons or spin–orbit coupling", "program": "dft", "known_error": "In our tests on 54 crystals with direct gaps over 1.2 eV, it missed the refractive index measured below the gap by 3% on average, while Abbe numbers were about a quarter too high, and absorption near the edge was often only half the measured."}, "notes": ["Coordinates of k are in the reciprocal axes of the conventional cell.", "The remaining notes are on the crystal's structure and ground state.", "The gap in r²SCAN is typically 20 to 30% too narrow, by our tests."], "structure": {"cell": {"a": 10.044, "b": 9.255, "c": 5.482, "beta": 113.38}, "sites": [["Na", "4e", 0, 0.1049, 0.25], ["Li", "4e", 0, 0.7311, 0.25], ["Zn", "8f", 0.2112, 0.4103, 0.1808], ["H", "8f", 0.1142, 0.1049, 0.6899], ["H", "8f", 0.1148, 0.2667, 0.1191], ["H", "8f", 0.1551, 0.5204, 0.3673]], "relaxed_in": "r²SCAN", "starting_structure": "a calculated one from the Alexandria database"}, "values": {"refractive_index_at_long_wavelengths": 1.81, "electronic_permittivity": 3.28, "refractive_index_at_589_nm": 1.86, "refractive_index_at_589_nm_by_polarisation": {"nearly perpendicular to the bc plane": 1.83, "along b": 1.85, "at 6° from c": 1.91}, "birefringence_at_long_wavelengths": 0.068, "birefringence_at_589_nm": 0.081, "abbe_number": 22, "onset_of_direct_absorption_at_1_per_μm_eV": 4.7, "onset_above_band_gap_eV": 0.5, "onset_of_direct_absorption_at_10_per_μm_eV": 5.31, "direct_absorption_at_589_nm_per_μm": 0, "efficiency_of_an_ideal_solar_cell_0.5_μm_thick_by_direct_absorption_percent": 0.0}, "ground_state": {"method": "r²SCAN", "program": "dft", "energy_above_hull_meV_per_atom": 30, "magnetic_order": "none"}, "notes_on_the_results": {"notes": ["Every transition is moved up by 0.80 eV, which makes the least direct gap 4.63 eV, as in HSE06. The band gap in HSE06 is 4.20 eV, and without phonons nothing is absorbed between the two.", "The transition across r²SCAN's least direct gap, at a point near k = (0.12, 0, 0), is weak: its Kane energy 2|p|²/m is 0.57 eV, as a mean over polarisations. The first transition at that point whose mean Kane energy is 1 eV or more lies 0.71 eV higher.", "Some polarisation reaches 1 per μm at 4.64 eV, and at 5.17 eV all of them do, a spread of 0.53 eV. The first polarisation lies along b and the last at 39° from a, 90° apart.", "Up to 12 eV, the mean ε₂, smoothed by 0.1 eV, has a peak of 7.6 at 6.6 eV.", "The onsets share the error of HSE06's gap. In our tests on crystals other than halides to which it gave 4 to 6 eV, HSE06 missed 14 measured band gaps by 0.4 eV on average, nearly always too narrow, and 28 edges of absorption by as much, either way."]}, "run_times": {"this_property": ["HSE06 single point with band energies (20 atoms, 24 k-points, bands at 4 k-points): 21 s on 16 vCPUs (Intel Xeon).", "r²SCAN single point with independent-particle optics (20 atoms, 75 k-points, 96 bands, k·p interpolation between the k-points): 68 s on 4 vCPUs (Intel Xeon).", "r²SCAN single point with independent-particle optics (20 atoms, 75 k-points, 1 k-point for the optics, 33 empty bands): 23 s on 4 vCPUs (Intel Xeon).", "Together these used 12 vCPU-minutes."]}}